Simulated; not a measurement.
{"formula": "Gd3SbO3", "space_group": "C2/m", "property": "a calculation that gave no result", "of": {"calculation": "magnetocrystalline anisotropy", "settings": {"functional": "r2SCAN", "self-consistent": true}}, "method": {"name": "magnetocrystalline anisotropy, for the crystal as relaxed in r²SCAN", "program": "dft"}, "notes": ["The remaining notes are on the crystal's structure and ground state.", "r²SCAN can choose the wrong magnetic order, or give one to a crystal that really has none."], "structure": {"cell": {"a": 13.265, "b": 3.913, "c": 11.856, "beta": 118.58}, "sites": [["Gd", "4i", 0.1195, 0, 0.4423], ["Gd", "4i", 0.1286, 0, 0.8995], ["Gd", "4i", 0.3442, 0, 0.7932], ["Sb", "4i", 0.3796, 0, 0.3188], ["O", "4i", 0.0632, 0, 0.1969], ["O", "4i", 0.3105, 0, 0.5903], ["O", "4i", 0.338, 0, 0.9869]], "relaxed_in": "r²SCAN", "starting_structure": "a measured one from the Crystallography Open Database"}, "ground_state": {"method": "r²SCAN", "program": "dft", "energy_above_hull_meV_per_atom": 13, "magnetic_order": "antiferromagnetic"}, "notes_on_the_results": {"notes": ["The anisotropy is not settled, since the spins' response to spin–orbit coupling comes out unstable. An unstable response may be the method's fault, or the calculated collinear order may be no minimum.", "The remaining notes are on the crystal's structure and ground state.", "At its size, the gap in r²SCAN is typically 20 to 40% too narrow, by our tests, and can be under half the real one."]}, "run_times": {"this_calculation": ["r²SCAN single point with force-theorem magnetic anisotropy, stopped by an error, 3 runs (28 atoms, 36 k-points, spin-polarised): 2.6 to 3.8 min each on 16 vCPUs (AMD EPYC), summing to 9.1 min."]}}